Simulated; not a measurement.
{"formula": "YNiO3", "space_group": "Pnma", "property": "Bader charges", "method": {"name": "r²SCAN+U (U = 2.4 eV on Ni), with Bader's analysis of the density", "program": "our DFT code", "known_error": "In our tests on over 100 crystals, our DFT code's and VASP's mean charges of an element differed by 0.01 e in the median, and by about 0.3 e at most, in perchlorates, where our DFT code's match a calculation with all the electrons."}, "notes": ["A Bader charge is not an oxidation state: in a salt it's usually smaller, and in an alloy it also counts how the atoms share the space.", "Our own script averages the atoms' charges, and gives any maximum of the density on a bond between two like atoms of a non-metal or metalloid to those atoms.", "Electrons between the atoms, as in an electride, count as an atom's unless the density has a maximum there.", "The remaining notes are on the crystal's structure and ground state.", "r²SCAN+U can choose the wrong magnetic order, or give one to a crystal that really has none."], "caution": "The crystal's structure or ground state is in some doubt; see the notes after the results.", "structure": {"cell": {"a": 5.541, "b": 7.398, "c": 5.18}, "sites": [["Y", "4c", 0.0748, 0.25, 0.4805], ["Ni", "4a", 0, 0, 0], ["O", "4c", 0.4717, 0.25, 0.6], ["O", "8d", 0.1946, 0.5501, 0.697]], "relaxed_in": "r²SCAN+U (U = 2.4 eV on Ni)", "starting_structure": "a calculated one from the Materials Project"}, "values": {"mean_charges_e": {"Y": 2.25, "Ni": 1.42, "O": -1.23}, "mean_basin_volumes_Å3": {"Y": 11.8, "Ni": 7.3, "O": 11.3}}, "ground_state": {"method": "r²SCAN+U", "program": "our DFT code", "energy_above_hull_meV_per_atom": 0, "magnetic_order": "ferromagnetic"}, "notes_on_the_results": {"notes": ["The remaining notes are on the crystal's structure and ground state.", "The crystal comes out as a metal with its U, which suits insulators: a U favours moments, and an order of charges or orbitals that would open a gap can be missed."]}, "run_times": {"this_property": ["Our DFT code, r²SCAN+U single point with Bader charges (20 atoms, 420 k-points, spin-polarised): 78 s on 16 vCPUs (Intel Xeon)."]}}